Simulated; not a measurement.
{"formula": "SrHfN2", "space_group": "R-3m", "property": "point defect", "of": {"defect": "S on N's site"}, "method": {"name": "HSE06 supercell at one k-point, with the atoms held where r²SCAN left them after a search in PBEsol, and corrected for its size", "program": "VASP 6.6.1, with our DFT code for the band gap and the permittivities, and pydefect 0.10.1 for the correction", "known_error": "Twenty donors' levels were 0.13 eV from measured ones on average, but the eight deeper than 0.1 eV were 0.3 off and the worst 1.2."}, "notes": ["Charges from +1 to −1 were calculated, in a supercell of 64 atoms whose images lie 9.7 Å apart. There, at one mean-value k-point, away from Γ, VASP relaxed ten defect structures with PBEsol, and then, with r²SCAN, the best at each charge that the defect held. A relaxation stops, often at its first step in the second functional, once it is predicted to gain under 4 meV more in the first or 8 meV in the second, and that gain is counted. One that runs out of steps may have up to 50 meV left. The size correction (after Kumagai and Oba) uses a static permittivity of 39 to 143 by axis.", "Only the nearest neighbours are listed, so longer bonds may be left out.", "A shallow level's depth isn't the hybrid's own, since the model takes its mass and permittivity from the study in r²SCAN.", "The remaining notes are on the crystal's structure and ground state.", "A real form can lie above another if it is made at high pressure or temperature. DFT can also misrank two forms, as r²SCAN puts rutile above anatase, and hcp Co above bcc."], "caution": "Some of these results are doubtful; see the notes after them.", "structure": {"cell": {"a": 3.341, "c": 17.712}, "sites": [["Sr", "3a", 0, 0, 0], ["Hf", "3b", 0, 0, 0.5], ["N", "6c", 0, 0, 0.2328]], "relaxed_in": "r²SCAN", "starting_structure": "a calculated one from the Materials Project"}, "values": {"host_band_gap_eV": 1.19, "stable_charges": [1, 0], "transition_levels": [{"charges": "+1/0", "above_valence_band_eV": 1.19, "below_conduction_band_eV": 0.0, "kind": "shallow donor"}]}, "ground_state": {"method": "r²SCAN", "program": "our DFT code", "energy_above_hull_meV_per_atom": 17, "magnetic_order": "none"}, "notes_on_the_results": {"notes": ["VASP then ran HSE06 on two of the defect's structures and on the perfect cell, with the atoms held. Those are the states that were stable in r²SCAN or might become so, and the hybrid hasn't tested any other charge. The valence-band top is the perfect cell's highest level, moved by r²SCAN's step from its k-point to the true top, and the gap of 1.2 eV is HSE06's by our DFT code. These values leave out spin–orbit coupling, which narrows the ground state's gap by 0.04 eV.", "As the Fermi level rises through the gap, the defect's charge goes from +1 to 0. (+1/0) is shallow: no deeper state of its electron was found, and a hydrogen-like model with a calculated band mass of 0.29 free-electron masses binds it by under 0.01 eV. No negative state was found to be stable in the gap.", "Counting from the valence-band top, the study from r²SCAN's energies, in the same gap, has (+1/0) shallow, under 0.01 eV from the conduction-band bottom by a hydrogen-like model.", "At a charge of +1, it has 3 Hf at 2.54 Å and 3 Sr at 2.66 Å, where N had 3 Hf at 2.26 Å and 3 Sr at 2.63 Å.", "In HSE06 some of the charge is in a band at a charge of 0, so that state is left out.", "At a charge of −1 the extra electrons spread widely from each of the search's usual starting structures that settled in PBEsol, whose conduction band lies too low. So four distorted starting structures were relaxed again at a k-point where that band lies 1.23 eV higher. None gave a settled structure with those electrons localised in the gap. A DX centre isn't ruled out.", "These further numbers aren't settled. A state at a charge of 0 isn't counted, since some of the charge is in a band. If it is counted, then by HSE06's own states, at +1 and 0, (+1/0) lies 0.58 eV inside the conduction band. The energy of so spread an electron depends on the cell. At its one k-point, the perfect crystal's lowest empty level lies 0.82 eV above the conduction-band bottom, and the electron gains up to 0.14 eV by exchange with itself.", "The remaining notes are on the crystal's structure and ground state.", "The crystal lies 17 meV per atom above another structure of this formula, one from the Materials Project in space group P4/nmm.", "At its size, the gap in r²SCAN is typically 20 to 40% too narrow, by our tests, and can be under half the real one."]}, "run_times": {"this_property": ["Our DFT code, r²SCAN single point (4 atoms, 196 k-points): 7 s on 4 vCPUs (Intel Xeon).", "Our DFT code, HSE06 single point (4 atoms, 256 k-points): 21 s on 16 vCPUs (AMD EPYC).", "Our DFT code, r²SCAN single point with band energies (4 atoms, 432 k-points, bands at 4 k-points): 10 s on 4 vCPUs (Intel Xeon).", "Our DFT code, r²SCAN DFPT Γ-point phonons, permittivity and Born charges with their ground state (4 atoms, 400 k-points, 1,350-point k-mesh for the density and further k-points of its own for the field's response): 3.5 min on 4 vCPUs (AMD EPYC).", "pydefect, finite-size charge corrections, 10 runs: 2 to 3 s each on 4 vCPUs, summing to 24 s.", "Its runs, timed or not, include those on the perfect crystal, and the semilocal search for the defect's structures."]}}